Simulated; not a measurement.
{"fragment": "MoH2Cp2", "formula": "MoC10H12", "covered_by": "NH*, 8 in the cell, or 4.6 a nm²", "abbreviations": {"Cp": "cyclopentadienyl, C5H5"}, "face": "Mo(110)", "about": "Part of a network of reactions for the thermal atomic layer deposition of Mo on itself. The slab was cut from the crystal at rev-vdW-DF2's lattice (a = 3.149 Å), and is 6.7 Å thick, with its lowest 50% of atoms held. In rev-vdW-DF2's tests of this slab with Cl, CO and an adatom, a finer k-mesh than the energies' moved an energy of adsorption by up to 0.03 eV (1.5%), a wider cell (where the site was the same) by 0.02 eV (0.8%), and more held layers by 0.02 eV (0.9%), where the percentages are of those energies' mean size. ", "method": "Plane-wave PAW DFT in our DFT code. rev-vdW-DF2 made the structures and vibrations, from starts that learned potentials proposed, and r²SCAN+rVV10, optB88-vdW and RPBE are single points on those structures. optB88-vdW is close kin to rev-vdW-DF2, so their agreement shows little. RPBE has no dispersion, so it binds large fragments too weakly, to the slab and to each other. A star marks what is adsorbed. Energies are electronic, with no zero-point energy unless they say so. PET-MAD ran with D3 dispersion. The slab is Mo100, with its lowest 50 atoms held, in a cell of 1.75 nm² by 25 Å, with a dipole correction. Its k-mesh is 2×2 shifted for structures and 3×3 for energies, which are extrapolated from a Gaussian smearing of 0.2 eV. Each energy had a search for lower electronic states. rev-vdW-DF2's also tested for a magnet, and the other methods have spin only where it found one. In a bond or a structure the slab's atoms are marked (s) and the layer's (l), and z is from the slab's highest atom under the layer alone. Atoms count as bonded within 1.22 times the sum of their covalent radii plus 0.1 Å, and hollows of different stacking aren't told apart. Wavenumbers are with the slab held still, so by the reduced mass the stretch of a bond to one of its atoms is too low, by up to about half where that atom is much the lighter. The layer is held still too, so the stretch of a heavy atom's bond to one of its light atoms can be several times too low. The layer's copies are spectators, and whatever the equation names is added to them. Every structure has that same count, which stay whole on the slab but are arranged anew, and its energy is taken against the layer alone, as its own search arranged it, which needn't be the lowest way. What is added can squeeze the spectators into the rest of a small cell, which can cost more than on a wide face at this coverage. Only a metal atom that is added, bare or in a complex, may bond to spectators, and not if one of its ligands is their like. Any other bond to one counts as another species, and so as another step. Whether such a layer would form, or last at a process's temperature, isn't tested here.", "the_layer_alone_in_rev-vdW-DF2": {"copies_by_their_bonds": {"N to 3 Mo": 6, "N to 4 Mo": 2}}, "known_errors": ["Against 9 binding energies of H, O and small molecules on Ru, Rh and Ir, derived from measurements, the mean absolute error was 0.33 eV (29% of the mean size) in rev-vdW-DF2, 0.49 (43%) in r²SCAN+rVV10, 0.33 (29%) in optB88-vdW and 0.29 (25%) in RPBE. In rev-vdW-DF2, all of them were too strong. RPBE's error is mostly that of NH₃ and two alkanes, which it binds too weakly or not at all. In rev-vdW-DF2, 7 differences between them of over 0.2 eV (0.61 on average) were 25% off, and 100% had the right sign. So rev-vdW-DF2 missed our pass mark (0.2 eV and 25%, with differences under 50% off and 85% right in sign). Trends between faces are barely tested. No measured case had a halogen, a precursor or a large ligand, or was on Mo or a compound.", "In all 26 whole reactions that were checked against tabulated enthalpies (of metal halides, carbonyls and RuO₄), all four methods put the way from the gaseous precursor to the film too far uphill, by a mean 1.6 to 1.9 eV a molecule (47% to 57% of the mean size). Their spread doesn't show this error, and how it's shared among the steps is unknown.", "That check is of clean faces. Among spectators only two values were checked, water's binding among O on Ru and CO's barrier to burning among O on Rh (with 0.44 of a layer, against the measured 0.5), and the mean absolute error was 0.18 eV (20% of the mean size) in rev-vdW-DF2, 0.33 (37%) in r²SCAN+rVV10, 0.18 (21%) in optB88-vdW and 0.27 (30%) in RPBE. These are too few for a pass.", "A lower arrangement may exist. A fragment that is no step's reactant has seldom had such a start.", "Of 161 random states and tops on covered faces, a search twice as long from another seed found one lower by over 0.1 eV for 29 (18%), by 1.12 eV at most, and only a higher one for 25. It found one for 1 of the 2 that had none.", "In 14 random cases with no spin in the narrower cells, VASP's r²SCAN+rVV10 gave the saddles' heights over their two ends within 0.008 eV of this program's on average (1.0% of their mean size), and 0.04 eV at worst."], "search": "The learned potential PET-MAD relaxed 56 starts, and then 64 changes to the lowest. The starts brought the free molecule down onto the layer or into a hole in it, or took its poses from the clean face, so a lower form may lie behind a barrier. One more had DFT's state on the clean face, held while the spectators settled. Some were set aside, as it broke up (4 starts). Another learned potential relaxed the lowest again. DFT relaxed 6 of the proposed structures. The given state is from one that was taken from the path of a step.", "reaction": "MoH2Cp2(g) → MoH2Cp2*", "its_energy_eV": {"covered": {"rev-vdW-DF2": -3.98, "r²SCAN+rVV10": -4.31, "optB88-vdW": -3.82, "RPBE": -1.66, "range": "2.65 eV, 77% of their mean size (0.49 eV without RPBE)", "signs": "agree"}, "clean": {"rev-vdW-DF2": -4.62, "r²SCAN+rVV10": -5.03, "optB88-vdW": -4.42, "RPBE": -2.34}}, "rise_from_the_clean_face_eV": {"rev-vdW-DF2": 0.64, "r²SCAN+rVV10": 0.72, "optB88-vdW": 0.6, "RPBE": 0.68, "range": "0.12 eV, 18% of their mean size (0.12 eV without RPBE)", "signs": "agree"}, "entrance": "PET-MAD pressed the molecule through the layer onto the slab and lifted it off in several ways, and DFT relaxed only the highest point of the lowest one or two, with the height of its centre held and springs that keep its bonds from stretching far, which can raise it. A point whose layer then moved by over 0.8 Å is passed over, so the easiest way in may be lower. It lay 3.2 Å from the slab, and at -0.43 eV against the free molecule in rev-vdW-DF2. So no clear barrier over the gas was seen, but the potential may hide one further in. The layer moved by up to 0.4 Å in that relaxation, so a point further in may lie higher.", "in_rev-vdW-DF2": {"bonded": "Mo to 4 Mo; C to 2 Mo (×4); C to 1 Mo; H to 1 Mo (×2)", "bonded_on_the_clean_face": "Mo to 4 Mo; C to 2 Mo (×4); C to 1 Mo; H to 1 Mo (×2)", "bonds_to_the_slab_Å": {"Mo1–Mo(s)": [2.71, 2.73, 2.87, 3.27], "C2–Mo(s)": [2.29, 2.63], "C4–Mo(s)": [2.18], "C6–Mo(s)": [2.3, 2.6], "C8–Mo(s)": [2.33, 2.52], "C10–Mo(s)": [2.35, 2.48], "H22–Mo(s)": [1.92], "H23–Mo(s)": [1.92]}, "own_bonds_Å": {"Mo1–C4": 2.42, "C2–C4": 1.49, "Mo1–H5": 2.09, "C4–C6": 1.49, "C6–C8": 1.5, "C2–C10": 1.5, "C8–C10": 1.49, "Mo1–C12": 2.34, "Mo1–C14": 2.3, "C12–C14": 1.43, "Mo1–C16": 2.3, "C14–C16": 1.44, "Mo1–C18": 2.35, "C16–C18": 1.43, "Mo1–C20": 2.37, "C12–C20": 1.43, "C18–C20": 1.43, "Mo1–H22": 1.86, "Mo1–H23": 1.85}, "bader_charge_e": -1.65, "bader_charges_e": {"Mo1": 0.82, "C2": -0.25, "C4": -0.32, "C6": -0.25, "C8": -0.26, "C10": -0.27, "C12": -0.12, "C14": -0.15, "C16": -0.14, "C18": -0.12, "C20": -0.17}, "work_function_eV": {"the_layer_alone": 3.69, "with_it": 3.23}, "wavenumbers_cm-1": "54 66 83 101 116 148 153 201 220 290 316 322 338 348 423 502 545 548 568 576 603 694 703 758 759 775 777 803 805 809 822 829 846 884 893 901 917 942 964 973 986 1013 1031 1042 1084 1093 1139 1141 1179 1182 1229 1230 1257 1267 1272 1335 1349 1390 1399 2635 2939 3013 3019 3027 3034 3126 3131 3141 3149", "to_the_nearest_spectators_Å": ["H19–H(l) 2.78", "H3–N(l) 2.88", "H7–N(l) 2.89"], "structure_Å": "Mo1 0.00 0.00 2.08; C2 3.37 -0.97 1.93; H3 3.69 -0.05 2.43; C4 1.96 -1.42 2.14; H5 1.47 -1.08 3.10; C6 1.99 -2.89 1.91; H7 1.21 -3.49 2.39; C8 3.40 -3.37 1.94; H9 3.64 -4.22 2.59; C10 4.28 -2.17 1.94; H11 5.15 -2.13 2.60; C12 -0.63 1.88 3.33; H13 -0.26 2.87 3.06; C14 0.02 0.93 4.18; H15 0.95 1.10 4.73; C16 -0.80 -0.25 4.23; H17 -0.60 -1.14 4.81; C18 -1.94 -0.01 3.40; H19 -2.74 -0.72 3.20; C20 -1.84 1.30 2.85; H21 -2.61 1.81 2.26; H22 1.46 1.07 1.67; H23 -0.58 -1.72 1.70; Mo(s) -1.19 -1.22 -0.05; Mo(s) -2.03 1.37 -0.09; Mo(s) 1.59 -1.16 0.00; Mo(s) 0.72 1.53 -0.04; Mo(s) 4.30 -1.12 -0.16; Mo(s) 2.49 -3.71 -0.18; Mo(s) 5.10 -3.59 0.10; H(l) -4.26 -2.85 2.28; N(l) 4.89 2.28 1.24; N(l) -0.54 -5.45 1.20"}, "doubts": ["Some of these results are doubtful; see the notes after them."], "notes_on_the_results": {"doubts": ["MoH2Cp2* has a ring that lies on the surface, and holds its Mo by only one carbon, so it's well on the way to splitting.", "MoH2Cp2* on the clean face has a ring that lies on the slab, and holds its Mo by only one carbon, so it's well on the way to splitting.", "In rev-vdW-DF2 2 of 5 starts of MoH2Cp2* on the clean face didn't stay as they were. The lowest of those became MoH2(cyclo[CCHCHCHCH])(Cp)* + H*, 0.69 eV below the given state, which may be short-lived.", "On PET-MAD 19 of 64 starts of MoH2Cp2* on the clean face broke up, so it may split as it lands. Its state is only the lowest that stayed whole."]}, "run_times": ["a search for a fragment's layers with the learned potential PET-MAD (158 atoms): 1,638 s on 16 vCPUs (AMD EPYC).", "anneals by molecular dynamics, and relaxations with a learned potential, and not DFT (116 atoms): 90 s on one shared H100.", "relaxations with a learned potential, and not DFT, 2 runs (116 to 139 atoms): 1 to 2 s each on one shared H100.", "rev-vdW-DF2 relaxation of a slab in our DFT code, 10 runs (116 to 139 atoms): 128 to 1,669 s each on 16 vCPUs (AMD EPYC, Intel Xeon).", "rev-vdW-DF2 single point on a slab in our DFT code, with a search for lower electronic states, 5 runs (116 to 139 atoms): 69 to 1,923 s each on 16 vCPUs (AMD EPYC, Intel Xeon).", "a search for a fragment's poses with the learned potential PET-MAD (123 atoms): 732 s on 16 vCPUs (AMD EPYC).", "a search for a fragment's poses among spectators with the learned potential PET-MAD (139 atoms): 2,555 s on 16 vCPUs (Intel Xeon).", "a search for spectators' places around a held fragment with the learned potential PET-MAD (139 atoms): 169 s on 16 vCPUs (AMD EPYC).", "r²SCAN+rVV10 single point on a slab in our DFT code, with a search for lower electronic states, 4 runs (116 to 139 atoms): 386 to 1,183 s each on 16 vCPUs (AMD EPYC, Intel Xeon).", "optB88-vdW single point on a slab in our DFT code, with a search for lower electronic states, 4 runs (116 to 139 atoms): 120 to 370 s each on 16 vCPUs (AMD EPYC, Intel Xeon).", "RPBE single point on a slab in our DFT code, with a search for lower electronic states, 4 runs (116 to 139 atoms): 95 to 366 s each on 16 vCPUs (AMD EPYC, Intel Xeon).", "rev-vdW-DF2 force constants of an adsorbate by finite differences in our DFT code, 4 runs (139 atoms): 1,479 to 4,085 s each on 16 vCPUs (AMD EPYC, Intel Xeon).", "rev-vdW-DF2 relaxation with a molecule's height held in our DFT code, with the learned potential PET-MAD choosing the steps (139 atoms): 612 s on 16 vCPUs (AMD EPYC).", "a run of our DFT code that needed more memory, 2 runs (116 to 139 atoms): 274 to 392 s each on 16 vCPUs (AMD EPYC, Intel Xeon).", "rev-vdW-DF2 single point on a slab in our DFT code, with a search for lower electronic states, 2 runs (116 to 139 atoms): 325 to 814 s each on 32 vCPUs (AMD EPYC, Intel Xeon)."]}